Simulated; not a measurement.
{"formula": "Ba2Ca6Rh", "space_group": "Fm-3m", "property": "relaxed structure and formation energy", "method": {"name": "r²SCAN", "program": "dft", "known_error": "On alloys and other crystals with few anions or none in our tests, it missed measured formation enthalpies by 0.05 eV per atom and volumes by 1.5% on average. Its competing phases and elements may have used any of our builds. Put on one zero, their energies agreed within 0.13 meV per atom in nine of ten, but about one magnetic run in fifty ended in another state."}, "notes": ["A learned potential took the relaxation's first steps, and DFT finished it. No distortion of lower symmetry was looked for, except any that an order of spins or orbitals brings, so the crystal may be unstable against one.", "The hull is built from a list of measured and predicted phases of these elements, in the same method. Most of those were relaxed by a learned potential and then loosely by DFT, which in a few left the potential's cell as it was.", "In our tests the cohesive energies of 22 transition metals missed by 0.4 eV per atom on average, and a compound carries its elements' errors in proportion.", "The states at the Fermi level are averaged over about 0.1 eV.", "The formation energy is relative to bcc Ba, fcc Ca and fcc Rh.", "Our list of phases has no other structure of this formula, so none was compared."], "caution": "Some of these results are doubtful; see the notes after them.", "structure": {"cell": {"a": 11.578}, "sites": [["Ba", "8c", 0.25, 0.25, 0.25], ["Ca", "24e", 0.2409, 0, 0], ["Rh", "4a", 0, 0, 0]], "relaxed_in": "r²SCAN", "before_relaxation": {"source": "a calculated one from the Alexandria database", "space_group": "Fm-3m", "cell": {"a": 11.519}, "sites": [["Ba", "8c", 0.25, 0.25, 0.25], ["Ca", "24e", 0.243, 0, 0], ["Rh", "4a", 0, 0, 0]]}}, "values": {"formation_energy_eV_per_atom": -0.132, "energy_above_hull_meV_per_atom": 11, "cohesive_energy_eV_per_atom": 2.58, "band_gap_eV": 0.0, "states_at_fermi_level_per_eV_per_atom": 1.05, "unenhanced_sommerfeld_coefficient_mJ_per_K2_per_mol_of_atoms": 2.47, "density_g_per_cm3": 2.64, "volume_Å3_per_atom": 43.12, "magnetic_order": "none", "kind_of_order_is_decided_in_this_method": false, "list_of_orders": [{"order": "parallel spins", "energy_meV_per_magnetic_atom": -32}, {"order": "no moments", "energy_meV_per_magnetic_atom": 0}], "dimensions_of_bonding": 3, "is_polar": false, "nearest_neighbours_Å": {"Ca–Rh": 2.79, "Ba–Ca": 4.09}, "neighbours": {"Ba": "12 Ca at 4.09 Å [cuboctahedron]", "Ca": "1 Rh at 2.79 Å, 4 Ca at 3.95 Å and 4 Ba at 4.09 Å", "Rh": "6 Ca at 2.79 Å [octahedron]"}, "lowest_mixture_of_other_formulas": [{"formula": "Ca5Rh", "space_group": "Pnma", "share_of_atoms": 0.667, "formation_energy_eV_per_atom": -0.215, "structure_is_from": "the Materials Project"}, {"formula": "Ba", "share_of_atoms": 0.222}, {"formula": "Ca", "share_of_atoms": 0.111}], "energy_above_that_mixture_meV_per_atom": 11}, "notes_on_the_results": {"notes": ["The relaxed crystal is itself among the listed phases, one from Alexandria.", "The magnetic order is undecided, since the runs disagree on how the lowest states rank. One of them has a net moment of 1.2 μB per formula unit, and the values are for another.", "No state is clearly lower than this one, of those found from four collinear starts. The list's distances and energies, per Rh, are from rougher runs with fewer k-points, on the structure relaxed from parallel spins. With the two compared states relaxed and with the full k-points, the lowest of them lies 29 meV per Rh below this state, but it repeats an order of the crystal's own cell in a larger one, and isn't counted. In a metal such a difference can come from the two cells' k-meshes alone."]}, "run_times": {"relaxation_and_ground_state": ["The learned potential PET-MAD, first guess at the structure, which DFT may not use (9 atoms): 18 s on 4 vCPUs (Intel Xeon).", "r²SCAN single point, 6 runs (9 atoms): from 10 s (5×5×5 k-mesh, light settings) to 73 s (5×5×5 k-mesh, spin-polarised, light settings) on 4 vCPUs (AMD EPYC), summing to 3.0 min.", "r²SCAN single point (18 atoms, 54 k-points, spin-polarised, light settings): 58 s on 16 vCPUs (AMD EPYC).", "r²SCAN relaxation, 4 runs: from 9 s (9 atoms, 6×6×6 k-mesh, 3 steps) to 50 s (18 atoms, 108 k-points, spin-polarised, 3 steps) on 16 vCPUs (AMD EPYC), summing to 2.0 min.", "r²SCAN single point with band energies (9 atoms, 5×5×5 k-mesh, bands at 29 k-points): 17 s on 4 vCPUs (AMD EPYC).", "Together these used 62 vCPU-minutes."]}}